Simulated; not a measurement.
{"formula": "Tb(HCO2)3", "space_group": "R3m", "property": "Seebeck coefficient against doping and temperature", "of": {"carriers": "holes"}, "method": {"name": "Boltzmann equation at a constant relaxation time, on r²SCAN's bands with spin–orbit coupling", "program": "VASP 6.6.1 and BoltzTraP2 26.3.1", "known_error": "In our only tests with gaps over 1 eV in r²SCAN, on three oxides and TiCoSb, whose gaps reach 2.2 eV, it fell short of all 14 measured coefficients, typically by a third."}, "notes": ["The bands are VASP's, with its own PAW files, since our DFT code can't give spin–orbit coupling with the PAW files that we made to hold 4f in the core. So their gap without the coupling can differ from the ground state's.", "BoltzTraP2 interpolated the bands from 161 k-points that symmetry leaves distinct, and misses further points near the edges by about 1 meV.", "Each mass is that of one parabolic band with as many holes and the same conductivity or Seebeck coefficient.", "While one sign of carrier conducts, the coefficient depends on how the relaxation time changes with energy, and not on its length. The second set of values has scattering in proportion to the density of states, which in doped crystals missed measurements by more, nearly always falling short, and sometimes had the wrong sign.", "Doping only moves the Fermi level in the static crystal's bands, which is crude at 10²¹ per cm³. Phonon drag and polarons are left out, and whether the crystal can be so doped or so heated isn't calculated.", "The remaining notes are on the crystal's structure and ground state.", "Tb is calculated as trivalent, with its 4f electrons held in the core, so their moment and levels are left out. Its PAW file is pslibrary's, regenerated with an added f projector that was set by agreement with VASP.", "Tb's filled 4f level can really lie above the anions' bands, and narrow the gap greatly.", "The gap in r²SCAN is usually too narrow, unless a real 4f level lies inside it."], "caution": "Some of these results are doubtful; see the notes after them.", "values": {"net_doping_per_cm3": [1e+18, 1e+19, 1e+20, 1e+21], "seebeck_coefficient_microvolt_per_K": {"300 K": [790, 591, 393, 193], "600 K": [837, 639, 440, 240], "900 K": [861, 663, 464, 264]}, "seebeck_coefficient_with_scattering_by_density_of_states_microvolt_per_K": {"300 K": [793, 594, 397, 203], "600 K": [850, 652, 454, 254], "900 K": [876, 678, 479, 279]}, "seebeck_coefficient_by_axis_microvolt_per_K": {"a": {"300 K": [783, 584, 386, 188], "600 K": [841, 643, 444, 246], "900 K": [866, 667, 469, 269]}, "c": {"300 K": [790, 592, 393, 194], "600 K": [837, 638, 440, 240], "900 K": [861, 663, 464, 264]}}, "conductivity_over_relaxation_time_1e18_per_ohm_m_s": {"300 K": [0.013, 0.13, 1.3, 13], "600 K": [0.013, 0.13, 1.3, 13], "900 K": [0.013, 0.13, 1.3, 13]}, "conductivity_over_relaxation_time_by_axis_1e18_per_ohm_m_s": {"a": {"300 K": [0.00066, 0.0066, 0.066, 0.64], "600 K": [0.00064, 0.0064, 0.064, 0.64], "900 K": [0.00064, 0.0064, 0.064, 0.64]}, "c": {"300 K": [0.039, 0.39, 3.9, 39], "600 K": [0.038, 0.38, 3.8, 38], "900 K": [0.037, 0.37, 3.7, 37]}}, "fermi_level_below_the_valence_band_top_eV": {"300 K": [-0.18, -0.12, -0.06, 0.01], "600 K": [-0.4, -0.28, -0.16, -0.03], "900 K": [-0.63, -0.45, -0.27, -0.08]}, "conductivity_mass_in_electron_masses": {"300 K": [2.1, 2.1, 2.1, 2.1], "600 K": [2.1, 2.1, 2.1, 2.2], "900 K": [2.2, 2.2, 2.2, 2.2]}, "seebeck_mass_in_electron_masses": {"300 K": [9.9, 9.9, 9.8, 9.1], "600 K": [7.1, 7.1, 7.1, 6.7], "900 K": [5.7, 5.7, 5.7, 5.5]}, "highest_power_factor_over_relaxation_time_1e10_W_per_m_K2_s": {"300 K": 50, "600 K": 75, "900 K": 89}, "doping_at_that_power_factor_per_cm3": {"300 K": 1e+21, "600 K": 1e+21, "900 K": 1e+21}, "seebeck_coefficient_at_that_power_factor_microvolt_per_K": {"300 K": 193, "600 K": 240, "900 K": 264}, "gap_of_these_bands_eV": 4.57}, "structure": {"cell": {"a": 10.377, "c": 3.968}, "sites": [["Tb", "3a", 0, 0, 0], ["H", "9b", 0.1614, 0.8386, 0.4752], ["C", "9b", 0.1797, 0.8203, 0.212], ["O", "9b", 0.1317, 0.8683, 0.9836], ["O", "9b", 0.2493, 0.7507, 0.1608]], "relaxed_in": "r²SCAN", "starting_structure": "a calculated one from the Materials Project"}, "ground_state": {"method": "r²SCAN", "program": "our DFT code", "energy_above_hull_meV_per_atom": 128, "magnetic_order_without_4f_moments": "none"}, "notes_on_the_results": {"notes": ["The bands have a gap of 4.57 eV, against a gap of 4.57 eV without spin–orbit coupling. The 4f electrons of Tb are held in the core. That leaves out their moments, which would scatter the carriers, and their levels, which may lie in the gap and trap them.", "Within 0.3 eV of their top, the valence bands have maxima at the zone-boundary point k = (0, 1, 0.5) (one valley, shared by 2 bands) and at a point near k = (0.01, 0, 0.51) (2 valleys, 0.08 eV lower). Here k is in the reciprocal axes of the conventional cell. Valleys with a barrier of under 15 meV between them count as one.", "The values without an axis are for grains of all orientations side by side. It can conduct under 5% as well in the plane of a and b as it does at best, so the coefficient there is of little use.", "The highest power factor is sought among the dopings of 10¹⁷ to 10²¹ per cm³ that give the coefficient the carriers' own sign, and leave the Fermi level within 0.5 eV of the gap. At 300, 600 and 900 K it is still rising at one of those limits."]}, "run_times": {"this_property": ["VASP, r²SCAN single point, 2 runs (13 atoms): 36 s (45 k-points, light settings) and 70 s (200 k-points) on 4 vCPUs (AMD EPYC).", "VASP, r²SCAN single point with band energies (13 atoms, 112 k-points, bands at 138 k-points): 4.8 min on 4 vCPUs (AMD EPYC).", "VASP, r²SCAN+SOC single point with band energies, 2 runs (13 atoms, 112 k-points): 6.5 min (bands at 60 k-points) and 12 min (bands at 133 k-points) on 16 vCPUs (AMD EPYC).", "BoltzTraP2, band interpolation and Boltzmann transport (13 atoms, 18 bands, 161 irreducible k-points): 8 s on 4 vCPUs (AMD EPYC).", "BoltzTraP2, band interpolation and search for valleys (13 atoms, 18 bands, 161 irreducible k-points): 4 s on 4 vCPUs (AMD EPYC).", "Together these used 5.4 vCPU-hours."]}}